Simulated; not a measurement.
{"formula": "BiAlTe3", "space_group": "P2_1/m", "property": "band gap", "method": {"name": "HSE06, without phonons or spin–orbit coupling, but for the values that name the coupling", "program": "dft", "known_error": "In our tests on 56 compounds of Tl, Pb or Bi, HSE06 without spin–orbit coupling missed the measured gap by 0.5 eV on average, and was usually too wide."}, "notes": ["HSE06's band edges were sought on its k-mesh, at points where the ground state's bands lie at or near their edges, and where its own levels pointed to a narrower gap. So a place that symmetry doesn't fix is usually taken from those bands, and is only rough.", "The change that spin–orbit coupling makes to the gap is from HSE06 made self-consistent with it.", "The gap with the coupling is the one to compare with measurement.", "In our tests on 16 gaps under 4 eV, HSE06 with the coupling was 0.2 eV narrower than measured on average, and it can be 1 eV narrower in an ionic crystal.", "Coordinates of k are in the reciprocal axes of the conventional cell.", "The remaining notes are on the crystal's structure and ground state.", "The ground state's two gaps alone don't show whether spin–orbit coupling has inverted the bands."], "caution": "Some of these results are doubtful; see the notes after them.", "structure": {"cell": {"a": 8.189, "b": 4.144, "c": 10.801, "beta": 91.36}, "sites": [["Bi", "2e", 0.2114, 0.25, 0.0672], ["Al", "2e", 0.4517, 0.25, 0.6162], ["Te", "2e", 0.0098, 0.25, 0.8193], ["Te", "2e", 0.5026, 0.25, 0.8487], ["Te", "2e", 0.7193, 0.25, 0.4773]], "relaxed_in": "r²SCAN+rVV10", "starting_structure": "a calculated one from the Alexandria database"}, "values": {"band_gap_eV": 0.63, "gap_type": "indirect, but nearly direct", "valence_top_at": "zone-boundary point k = (0, 0, 0.5)", "conduction_bottom_at": "near k = (0.01, 0, −0.21)", "least_direct_gap_eV": 0.65, "least_direct_gap_at": "near k = (0.01, 0, −0.25)", "band_gap_with_spin_orbit_eV": 0.23, "least_direct_gap_with_spin_orbit_eV": 0.26}, "ground_state": {"method": "r²SCAN+rVV10", "program": "dft", "energy_above_hull_meV_per_atom": 99, "band_gap_eV": 0.4, "band_gap_with_spin_orbit_eV": 0.09, "magnetic_order": "none"}, "notes_on_the_results": {"notes": ["At their nearest, the two edges' k-points lie 0.17 Å⁻¹ apart.", "In so narrow a gap the coupling may have inverted the bands, which this calculation doesn't check."]}, "run_times": {"this_property": ["HSE06 single point with band energies, 3 runs (10 atoms): from 16 s (12 k-points, bands at 8 k-points) to 25 s (48 k-points, bands at 7 k-points) on 16 vCPUs, summing to 63 s.", "HSE06+SOC single point with band energies, 4 runs (10 atoms, 30 k-points): from 1.7 min (bands at 3 k-points) to 2.5 min (bands at 14 k-points) on 32 vCPUs (AMD EPYC), summing to 9.1 min.", "Together these used 5.1 vCPU-hours."]}}